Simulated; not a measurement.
{"formula": "HoNi4Au", "space_group": "F-43m", "property": "orbital make-up of the electronic states", "method": {"name": "r²SCAN, with Löwdin's projections of the states", "program": "our DFT code", "known_error": "In our tests on 61 crystals, our DFT code and VASP agreed within 0.05 eV on a centre and 1 point on a share nine times in ten, but another choice of orbitals often changes a share by 10 to 60% of itself, and typically moves a centre by 0.1 eV, or by 0.3 for an early metal's d and 0.7 for a metal's p."}, "notes": ["Our DFT code projects the states on free atoms' orbitals, made orthogonal by Löwdin's method, and our own script averages over energy, so counts and shares are approximate.", "A shell's centre is the mean energy of the middle 80% of its filled states, over all its element's atoms, and its marks are the means around their 10% and 90% points. Its count includes its share of the bonds, so a formally empty shell has one too.", "Energies are from the Fermi level, and states are counted down to −12 eV, or −17 for Ho 5d. A shell may have gaps between its marks, so its centre is a mean and needn't be a level. Weight in a distant band can pull a mark far out, and the centre too.", "Densities of states are of both spins, and are converged to about 5%, except beside narrow peaks and in dips. Those at the Fermi level are averaged over about 0.1 eV, so beside a steep edge they take in its tail.", "The rest of the states lies in shells that aren't named, such as most elements' outer s, or in no orbital, as between the atoms. Most metals' empty p shells aren't projected on, so their neighbours' counts and shares take in part of that weight.", "The d shell of Ho is wide enough to take in part of the neighbours' states, so its weight in the filled states and at the Fermi level can be too high.", "These states are calculated without spin–orbit coupling, which would split Au 5d.", "The remaining notes are on the crystal's structure and ground state.", "Ho is calculated as trivalent, with its 4f electrons held in the core, so their moment and levels are left out. Its PAW file is pslibrary's, regenerated with an added f projector that was set by agreement with VASP.", "The ground state's values with spin–orbit coupling are our DFT code's without it, plus the changes that VASP finds in r²SCAN, since our DFT code can't add it with our PAW files that hold 4f electrons in the core."], "caution": "The crystal's structure or ground state is in some doubt; see the notes after the results.", "values": {"filled_shells": {"Ho 5d": {"electrons_per_atom": 2.6, "centre_eV": -2.79, "lower_mark_eV": -5.6, "upper_mark_eV": -0.5}, "Ni 3d": {"electrons_per_atom": 8.9, "centre_eV": -1.6, "lower_mark_eV": -3.3, "upper_mark_eV": -0.4}, "Au 5d": {"electrons_per_atom": 9.6, "centre_eV": -4.7, "lower_mark_eV": -5.5, "upper_mark_eV": -2.2}}, "states_at_the_fermi_level_per_eV_per_atom": 0.83, "mean_states_per_eV_per_atom_in_ranges_from_the_fermi_level": {"−1.5 to 0 eV": 2.17, "−0.3 to 0 eV": 1.33, "0 to 0.3 eV": 0.49, "0 to 1.5 eV": 0.46}, "shares_at_the_fermi_level_percent": {"Ni 3d": 79, "Ho 5d": 9, "Au 5d": 2, "the rest": 11}, "states_at_the_fermi_level_per_eV_per_atom_of_its_element": {"Ho 5d": 0.45, "Ni 3d": 0.98, "Au 5d": 0.086}}, "structure": {"cell": {"a": 6.894}, "sites": [["Ho", "4a", 0, 0, 0], ["Ni", "16e", 0.6241, 0.6241, 0.6241], ["Au", "4c", 0.25, 0.25, 0.25]], "relaxed_in": "r²SCAN", "starting_structure": "a calculated one from the Materials Project"}, "ground_state": {"method": "r²SCAN", "program": "our DFT code", "energy_above_hull_meV_per_atom": 16, "magnetic_order_without_4f_moments": "ferromagnetic"}, "notes_on_the_results": {"notes": ["Within 1.5 eV of the Fermi level the density of states, per eV and atom and averaged over about 0.1 eV, is highest (3.62) at −0.90 eV. It stays above half of that from −1.38 to −0.28 eV. Within 1.5 eV of the Fermi level it is lowest (0.41) at +0.40 eV.", "The remaining notes are on the crystal's structure and ground state.", "DFT often gives a metal weak moments, outside its 4f shells, that the real one lacks, so this one's may not be real."]}, "run_times": {"this_property": ["Our DFT code, r²SCAN single point with density of states (6 atoms, 9×9×9 k-mesh, 17×17×17 k-mesh for the density of states, spin-polarised): 95 s on 4 vCPUs (AMD EPYC)."]}}